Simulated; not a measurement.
{"what": "The passage of one Y atom through monolayer 1H-MoS₂ with a vacancy of one Mo and three of its S neighbours (cut from the upper face).", "series": ["Metals through monolayer 1H-MoS₂ with a vacancy of one Mo and three of its S neighbours (cut from the upper face) (the metal changes)", "Y through openings in monolayer 1H-MoS₂ (the opening changes)"], "method": "Plane-wave PAW DFT in our DFT code, with a smooth cutoff about 450 eV, Gaussian smearing of 0.01 eV, a dipole correction and a search for lower electronic states at each minimum and top. Structures, and every value that names no other method, are from r²SCAN+rVV10 on Γ alone, at its own lattice constant. The values of HSE06+rVV10, rev-vdW-DF2, RPBE are single points at those structures, and not their own minima or saddles. HSE06's rVV10 has our DFT code's own fitted damping. RPBE has no dispersion. Each value under energies includes the change that r²SCAN+rVV10 gave on a Γ-centred 3×3 k-mesh. The periodic cell is neutral, with one guest, and the sheet free-standing, with no substrate, metal film or field. Energies are static, with no zero-point or thermal terms, and with collinear spin and no spin–orbit coupling.", "search": "The learned potential PET-MAD-S 1.6 proposed the structures: it dropped the atom on up to ten spots of each face (or of one, where they're alike) and put it at 16 random places in the sheet, all within 2.4 Å of the defect's middle, and relaxed 12 ways through, of which 1 had its minima relaxed in DFT. The minima and tops given here were then relaxed in r²SCAN+rVV10, with every atom free and the cell fixed, the tops by a climbing elastic band. The atom was also dropped into the widest channel, and straight over the potential's best landing, in r²SCAN+rVV10 itself. The path is the lowest over all those hops, which may be joined through copies by symmetry. Hops that looked far lower than the highest weren't climbed. No path was tried on which the atom stays behind in place of one of the sheet's, so a lower route may exist. The landings and the path were chosen on the coarser k-mesh. In choosing the deepest minimum, two more within 0.15 eV of the lowest were also compared on the finer one.", "lab_check": "The barriers are unchecked, as we found no measured one for a metal's passage through a known opening. Against related measurements, mostly on supported sheets or bulk crystals, r²SCAN+rVV10 missed two of our marks. Taking a top under the free atom's energy plus 0.3 eV as passable, it gave 4 of 5 reported outcomes (3 of them inferred with DFT's help), but not the only one that was blocked, Au at bilayer silica. For K on graphene it gave a binding 46% (0.46 eV) stronger, and a height just over 7% lower, than those on graphite, against marks of 25% and 7%. It met our marks on 6 bond lengths in graphene's holes (1.2% off on average; 4 are EXAFS fits of N-doped carbon powders) and on adatoms' sites and magnetism (5 of 6 right, but not Co's site).", "known_errors": "The search can miss a lower path or minimum. A second one, with other random starts and twice the effort, moved 5 of 58 random cases' barriers by over 0.1 eV: one down by 0.4 eV (53%), and four up by 8 to 14%. Another learned potential led DFT to a barrier over 0.1 eV lower in 2 of 27 (by 4 to 5%), and to such a deeper minimum in 1 of 28 (by 7% of its binding). Cells about twice as large moved 10 barriers by 0.05 eV on average (1.5% of their mean, but 45% of the smallest), and their binding energies by up to 7%, though the cases that depend most on the k-mesh weren't among them. In 4 cases VASP, on the same structures, differed by up to 0.02 eV in the barrier (at most 8%) and up to 0.13 eV in the binding energy (29% of that one).", "definitions": "A minimum counts if the guest has pulled none of the sheet's atoms from its place and lies within 3.2 Å of the defect's axis, or else only where no other was found. A landing is the lowest such one that an atom dropped from that side relaxed into, which can lie within the sheet, or at which the proposed paths stopped at over 2.1 Å from the middle on that side, if the way from there has the same top. A barrier is the path's top over that landing, so it leaves out the energy to get away again afterwards. The binding energy is the free atom's and the empty sheet's, less that of the deepest minimum that counts, which needn't lie on the path. A height is over the sheet's middle plane, as that lies about the atom. The solid metal is hcp Y.", "empty_sheet": {"cell": "Mo26S51", "unstrained_lattice_constant_A": 3.172, "faces_are_alike": false, "widest_straight_channel_radius_to_the_nuclei_A": 1.73, "cell_moment_muB": {"r²SCAN+rVV10": 0.0, "HSE06+rVV10": 0.0, "rev-vdW-DF2": 0.0, "RPBE": 0.0}, "highest_filled_and_lowest_empty_level_from_the_upper_vacuum_eV": {"r²SCAN+rVV10": [-5.88, -4.88], "HSE06+rVV10": [-6.18, -4.74]}, "about": "This is the lowest form that was found from starts near the plain cut. One whose atoms have hopped to other sites could be lower.", "largest_move_as_the_opening_relaxed_A": 2.43, "rebuilt": "Its lowest form that was found, which is used here, has moved one S from a height of -1.6 to 0.8 Å."}, "free_atom_moment_muB": {"r²SCAN+rVV10": 1.0, "HSE06+rVV10": 1.0, "rev-vdW-DF2": 1.0, "RPBE": 1.0}, "outcome": "In r²SCAN+rVV10 the cell's moment is 1 μB at the upper landing and 3 at the top, so the barrier assumes that the spin changes freely on the way. In r²SCAN+rVV10 the opening holds the atom 4.1 eV more tightly than the perfect sheet does, so getting away costs more than passing.", "energies": {"barrier_from_above_eV": {"r²SCAN+rVV10": 0.69, "HSE06+rVV10": 0.67, "rev-vdW-DF2": 0.73, "RPBE": 0.66}, "barrier_from_below_eV": {"r²SCAN+rVV10": 0.52, "HSE06+rVV10": 0.42, "rev-vdW-DF2": 0.54, "RPBE": 0.54}, "binding_energy_eV": {"r²SCAN+rVV10": 6.76, "HSE06+rVV10": 7.04, "rev-vdW-DF2": 6.54, "RPBE": 5.78}, "top_over_the_free_atom_eV": {"r²SCAN+rVV10": -6.07, "HSE06+rVV10": -6.37, "rev-vdW-DF2": -5.81, "RPBE": -5.12}, "deepest_minimum_over_the_solid_metal_eV": {"r²SCAN+rVV10": -2.43}, "top_over_the_solid_metal_eV": {"r²SCAN+rVV10": -1.74}, "deepest_minimum_over_an_adatom_on_the_perfect_sheet_eV": {"r²SCAN+rVV10": -4.12, "HSE06+rVV10": -4.45, "rev-vdW-DF2": -4.01, "RPBE": -3.99}, "top_over_an_adatom_on_the_perfect_sheet_eV": {"r²SCAN+rVV10": -3.43, "HSE06+rVV10": -3.78, "rev-vdW-DF2": -3.27, "RPBE": -3.33}}, "agreement": {"barrier_from_above": "The 4 functionals span 0.07 eV (10% of r²SCAN+rVV10's value), and agree on the sign.", "binding_energy": "The 4 functionals span 1.26 eV (19% of r²SCAN+rVV10's value), and agree on the sign.", "top_over_the_free_atom": "The 4 functionals span 1.25 eV (21% of r²SCAN+rVV10's value), and agree on the sign."}, "rates": {"about": "log₁₀ of the passages a second of an atom at the upper landing, by Arrhenius's law with an assumed, and not calculated, attempt frequency of 10¹³ per second. It leaves out getting away on the far side, and the atom's leaving by easier ways.", "at_100_C": {"r²SCAN+rVV10": 3.7, "HSE06+rVV10": 4.0, "rev-vdW-DF2": 3.1, "RPBE": 4.1, "spread_in_decades": 0.9}, "at_400_C": {"r²SCAN+rVV10": 7.8, "HSE06+rVV10": 8.0, "rev-vdW-DF2": 7.5, "RPBE": 8.1, "spread_in_decades": 0.5}}, "landing_from_above": {"height_A": 0.75, "nearest_neighbours_A": {"S": [2.54, 2.72, 2.77, 2.92], "Mo": [2.96, 3.08, 3.26, 3.51, 3.64]}, "guest_hirshfeld_moment_muB": 0.11, "guest_bader_charge_e": 1.72, "largest_move_of_a_sheet_atom_A": 0.99, "cell_moment_muB": {"r²SCAN+rVV10": 1.0, "HSE06+rVV10": 1.0, "rev-vdW-DF2": 1.0, "RPBE": 1.0}, "highest_filled_and_lowest_empty_level_from_the_upper_vacuum_eV": {"r²SCAN+rVV10": [-5.55, -5.18], "HSE06+rVV10": [-5.9, -5.13]}}, "landing_from_below": {"height_A": -1.55, "nearest_neighbours_A": {"S": [2.52, 2.52, 2.72], "Mo": [2.99, 3.0, 3.52, 3.56]}, "guest_hirshfeld_moment_muB": 0.02, "guest_bader_charge_e": 1.76, "largest_move_of_a_sheet_atom_A": 0.76, "cell_moment_muB": {"r²SCAN+rVV10": 1.0, "HSE06+rVV10": 1.0, "rev-vdW-DF2": 1.0, "RPBE": 1.0}, "highest_filled_and_lowest_empty_level_from_the_upper_vacuum_eV": {"r²SCAN+rVV10": [-5.72, -5.33], "HSE06+rVV10": [-6.0, -5.24]}}, "top_of_the_path": {"height_A": 0.41, "nearest_neighbours_A": {"S": [2.51, 2.51, 2.64], "Mo": [3.16, 3.16, 3.3, 3.3, 3.35, 3.35]}, "guest_hirshfeld_moment_muB": 0.33, "guest_bader_charge_e": 1.73, "largest_move_of_a_sheet_atom_A": 3.01, "cell_moment_muB": {"r²SCAN+rVV10": 3.0, "HSE06+rVV10": 3.0, "rev-vdW-DF2": 3.0, "RPBE": 3.0}, "highest_filled_and_lowest_empty_level_from_the_upper_vacuum_eV": {"r²SCAN+rVV10": [-5.86, -5.46], "HSE06+rVV10": [-6.16, -5.32]}, "energy_of_bending_the_sheet_alone_eV": 2.29}, "path": {"about": "From above to below, in r²SCAN+rVV10, without the finer mesh. Energies count from the landing from above, and the images' include the smearing's entropy.", "steps": [{"minimum_eV": 0.0, "height_A": 0.75, "nearest_neighbours_A": {"S": [2.54, 2.72, 2.77, 2.92], "Mo": [2.96, 3.08, 3.26, 3.51, 3.64]}}, {"hop": "climbed", "top_eV": 0.63, "images_height_A": [0.75, 0.92, 1.33, 1.42, 1.17], "images_eV": [0.0, 0.32, 0.64, 0.3, 0.19], "images_cell_moment_muB": [1.0, 1.0, 1.0, 1.0, 1.0]}, {"minimum_eV": 0.19, "height_A": 1.17, "nearest_neighbours_A": {"S": [2.52, 2.52, 2.73], "Mo": [2.99, 3.0, 3.52, 3.54]}}, {"hop": "climbed", "top_eV": 0.71, "images_height_A": [1.17, 0.41, -0.12, -0.67, -1.02], "images_eV": [0.19, 0.75, 0.54, 0.18, 0.0], "images_cell_moment_muB": [1.0, 1.0, 1.0, 1.0, 1.0]}, {"minimum_eV": 0.0, "height_A": -1.02, "nearest_neighbours_A": {"S": [2.54, 2.72, 2.76, 2.93], "Mo": [2.96, 3.08, 3.26, 3.5, 3.64]}}, {"hop": "climbed", "top_eV": 0.63, "images_height_A": [-1.02, -1.39, -1.94, -1.87, -1.55], "images_eV": [0.0, 0.33, 0.64, 0.33, 0.19], "images_cell_moment_muB": [1.0, 1.0, 1.0, 1.0, 1.0]}, {"minimum_eV": 0.19, "height_A": -1.55, "nearest_neighbours_A": {"S": [2.52, 2.52, 2.72], "Mo": [2.99, 3.0, 3.52, 3.56]}}], "crosses_this_far_from_the_axis_A": 0.1}, "structures": {"about": "Cartesian positions in Å, from r²SCAN+rVV10, of the guest and of 24 of the sheet's atoms about its way.", "cell": [[14.276, 8.242, 0.0], [-14.276, 8.242, 0.0], [0.0, 0.0, 17.0]], "empty": ["Mo 3.17 0.05 -0.02", "S 4.70 -0.86 1.54", "S 4.72 -0.91 -1.57", "S -3.02 1.74 1.44", "S -3.20 1.85 -1.69", "S 1.18 -0.68 0.83", "Mo -1.60 2.76 -0.19", "S 0.07 1.60 -1.20", "S -1.56 4.50 1.46", "Mo 1.65 2.79 -0.08", "S 3.13 1.86 1.53", "S 3.20 1.80 -1.61", "Mo -1.59 -2.82 -0.08", "S -0.04 -3.64 1.53", "S 0.04 -3.67 -1.61", "Mo 1.54 -2.77 -0.02", "S 3.09 -3.64 1.54", "S 3.15 -3.63 -1.57", "S -3.16 -3.64 1.51", "S -3.14 -3.70 -1.62", "S -4.68 -0.89 1.46", "S -4.79 -0.90 -1.66", "Mo -3.19 0.00 -0.19", "S -1.35 -0.86 -1.20"], "landing_from_above": ["Y -0.50 0.13 0.83", "Mo 3.20 -0.03 0.11", "S 4.80 -0.89 1.61", "S 4.69 -0.94 -1.52", "S -2.91 1.67 1.43", "S -3.18 1.85 -1.74", "S 1.65 -0.94 1.65", "Mo -1.56 2.83 -0.21", "S 0.06 1.67 -1.39", "S -1.55 4.55 1.44", "Mo 1.57 2.82 -0.09", "S 3.08 1.89 1.54", "S 3.15 1.72 -1.54", "Mo -1.64 -2.78 -0.08", "S -0.08 -3.62 1.56", "S 0.08 -3.59 -1.54", "Mo 1.62 -2.74 0.11", "S 3.16 -3.70 1.62", "S 3.15 -3.58 -1.51", "S -3.21 -3.62 1.49", "S -3.17 -3.69 -1.66", "S -4.71 -0.92 1.41", "S -4.84 -0.94 -1.74", "Mo -3.25 -0.04 -0.25", "S -1.48 -0.92 -1.48"], "landing_from_below": ["Y 0.66 -0.40 -1.48", "Mo 3.22 -0.03 0.04", "S 4.74 -0.88 1.64", "S 4.76 -0.97 -1.51", "S -2.98 1.71 1.40", "S -3.24 1.87 -1.71", "S 1.26 -0.72 1.15", "Mo -1.60 2.76 -0.23", "S 0.00 2.01 -1.78", "S -1.53 4.48 1.45", "Mo 1.58 2.78 -0.20", "S 3.06 1.87 1.49", "S 3.17 1.71 -1.64", "Mo -1.63 -2.75 -0.21", "S -0.10 -3.58 1.49", "S 0.10 -3.60 -1.63", "Mo 1.63 -2.77 0.05", "S 3.14 -3.67 1.64", "S 3.22 -3.64 -1.50", "S -3.13 -3.58 1.45", "S -3.19 -3.73 -1.67", "S -4.64 -0.92 1.44", "S -4.84 -0.90 -1.68", "Mo -3.19 -0.01 -0.24", "S -1.76 -1.01 -1.82"], "top_of_the_path": ["Y -0.13 -0.08 0.53", "Mo 3.20 -0.03 0.16", "S 4.86 -0.92 1.58", "S 4.64 -0.91 -1.54", "S -3.17 1.73 1.46", "S -3.07 1.89 -1.63", "S 1.80 -1.11 1.77", "Mo -1.60 2.84 0.05", "S -0.06 2.11 1.77", "S -1.66 4.66 1.55", "Mo 1.57 2.79 0.16", "S 3.23 1.86 1.63", "S 2.95 1.70 -1.47", "Mo -1.62 -2.76 -0.21", "S -0.09 -3.61 1.46", "S 0.10 -3.60 -1.63", "Mo 1.66 -2.80 0.05", "S 3.20 -3.77 1.55", "S 3.17 -3.62 -1.59", "S -3.19 -3.61 1.37", "S -3.15 -3.69 -1.77", "S -4.72 -0.95 1.37", "S -4.77 -0.88 -1.77", "Mo -3.20 -0.03 -0.21", "S -1.48 -0.85 -1.60"]}, "run_times": ["relaxation with r²SCAN+rVV10 in our DFT code (3 atoms): 6 s on 8 vCPUs (AMD EPYC).", "starting structures, relaxed by the learned potential PET-MAD-S 1.6 (77 atoms): 66 s on 4 vCPUs (AMD EPYC).", "r²SCAN+rVV10 relaxations in our DFT code, with searches for lower electronic states, 35 runs (77 to 78 atoms): 94 to 2,593 s each on 16 vCPUs (AMD EPYC, Intel Xeon).", "a search for resting places and paths, by the learned potential PET-MAD-S 1.6 (78 atoms): 1,084 s on 8 vCPUs (AMD EPYC).", "r²SCAN+rVV10 climbing elastic band in our DFT code, with a search for lower electronic states at its top, 3 runs (78 atoms): 1,050 to 3,011 s each on 16 vCPUs (AMD EPYC, Intel Xeon).", "single points in our DFT code, with searches for lower electronic states, by r²SCAN+rVV10, rev-vdW-DF2, RPBE, 7 runs (1 to 78 atoms): 77 to 1,935 s each on 16 vCPUs (AMD EPYC, AMD EPYC 9755, Intel Xeon).", "HSE06+rVV10 single point in our DFT code, started from r²SCAN+rVV10's, with searches for lower electronic states, 3 runs (78 atoms): 4,090 to 7,045 s each on 16 vCPUs (Intel Xeon).", "single points in our DFT code, with searches for lower electronic states, by r²SCAN+rVV10 (77 atoms): 235 s on 16 vCPUs (AMD EPYC).", "HSE06+rVV10 single point in our DFT code, started from r²SCAN+rVV10's, with searches for lower electronic states, 2 runs (1 to 77 atoms): 18 to 110 s each on one H200.", "r²SCAN+rVV10 relaxation of the solid metal in our DFT code (2 atoms): 39 s on 8 vCPUs (AMD EPYC)."]}